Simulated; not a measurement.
{"formula": "Bi2CuSbS5", "space_group": "Cmc2_1", "property": "band gap", "method": {"name": "HSE06, without phonons or spin–orbit coupling, but for the values that name the coupling", "program": "dft", "known_error": "In our tests on 56 compounds of Tl, Pb or Bi, HSE06 without spin–orbit coupling missed the measured gap by 0.5 eV on average, and was usually too wide."}, "notes": ["The change that spin–orbit coupling makes to the gap is from HSE06 made self-consistent with it.", "In our tests on 16 gaps under 4 eV, HSE06 with the coupling was 0.2 eV narrower than measured on average, and it can be 1 eV narrower in an ionic crystal.", "The remaining notes are on the crystal's structure and ground state.", "The ground state's two gaps alone don't show whether spin–orbit coupling has inverted the bands."], "structure": {"cell": {"a": 3.904, "b": 17.755, "c": 12.23}, "sites": [["Bi", "4a", 0, 0.084, 0], ["Bi", "4a", 0, 0.112, 0.3926], ["Cu", "4a", 0, 0.4278, 0.1997], ["Sb", "4a", 0, 0.229, 0.6421], ["S", "4a", 0, 0.0474, 0.5988], ["S", "4a", 0, 0.2962, 0.9566], ["S", "4a", 0, 0.3029, 0.2682], ["S", "4a", 0, 0.3702, 0.6598], ["S", "4a", 0, 0.4844, 0.3692]], "relaxed_in": "r²SCAN", "starting_structure": "a calculated one from the Alexandria database"}, "values": {"band_gap_eV": 1.24, "gap_type": "direct", "valence_top_at": "Γ", "conduction_bottom_at": "Γ", "least_direct_gap_eV": 1.24, "band_gap_with_spin_orbit_eV": 0.77, "least_direct_gap_with_spin_orbit_eV": 0.77}, "ground_state": {"method": "r²SCAN", "program": "dft", "energy_above_hull_meV_per_atom": 64, "band_gap_eV": 0.75, "band_gap_with_spin_orbit_eV": 0.38, "magnetic_order": "none"}, "run_times": {"this_property": ["HSE06 single point with band energies (18 atoms, 60 k-points, bands at 5 k-points): 39 s on 32 vCPUs (AMD EPYC).", "HSE06 single point with band energies, 2 runs (18 atoms): 23 s (10 k-points, bands at 5 k-points) and 44 s (24 k-points, bands at 6 k-points) on 16 vCPUs (AMD EPYC).", "HSE06 single point (18 atoms, 60 k-points): 30 s on 32 vCPUs (AMD EPYC).", "HSE06 single point, 2 runs (18 atoms): 18 s (10 k-points) and 28 s (24 k-points) on 16 vCPUs (AMD EPYC).", "HSE06+SOC single point with band energies (18 atoms, 24 k-points, bands at 1 k-point): 2.4 min on 32 vCPUs (AMD EPYC).", "Together these used 2.4 vCPU-hours."]}}